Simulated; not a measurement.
{"material": "amorphous SiO₂/largely crystalline HfO₂ with an oxide layer of Sm", "family": "dipole layers between amorphous silica and largely crystalline hafnia", "design": {"dopant": "Sm", "codopant": null, "share": 50}, "added_cations_1e14_per_cm2": {"Sm": 7.26}, "method": "Learned potentials made this structure. NEP89 quenched the two films, and PET-MAD relaxed them, and then, with every mass set to 25 u, melted the middle of the stack at 5000 K, held it at 3200 K for 4.5 ps, cooled it to 1400 K in 9 ps and then to 100 K, and relaxed it. r²SCAN in our DFT code at 500 eV (PAW, Γ point, dipole correction) then relaxed it for up to 12 steps, towards 0.12 eV/Å. Atoms tagged 0 stayed where the potentials put them, and those tagged 2 moved as one body. The undoped stacks' and crystalline oxides' values were calculated beforehand in our DFT code, with the same PAW files. A threshold shift is the vacuum step of a blank, which is the same stack with a layer of HfO₂, less this stack's. The learned potential is poor for open 4f shells, so it melted Y in place of Sm, and only the DFT relaxation tells the two apart. There Sm is trivalent, with its 4f electrons held in the core, so their levels are left out of the gap.", "check_against_measurements": "This method missed its check: for six elements, differences between mean shifts were 0.32 V off, where 0.25 was allowed and predicting no change gives 0.44. That supports a large change's direction, and not its size. The other quantities are unchecked. No measured shift was compared for Sm.", "limits": "There is no silicon channel, gate metal or fixed charge, and the layer was put at the interface by hand. The potentials have no explicit long-range electrostatics. PET-MAD's energies favour large dipoles more than r²SCAN's do, so it probably exaggerates differences between layers. The slab's free faces can set its gap. The melt's height is fixed by an assumed volume for each oxide, which the added thickness mostly repeats.", "note": "This is one small glass. Its step scatters from glass to glass by 0.6 to 1.2 V, depending on the layer, so only the mean of many is a prediction. A state's shares are as our DFT code divides it among the atoms, and another division would give other shares.", "caution": "Some of these results are doubtful; see the notes after them.", "zero_of_the_shifts": "The blank only adds HfO₂ to HfO₂, which should shift nothing, yet its vacuum step lies 0.26 ± 0.05 V from that of the stack with no layer, for an unknown cause. So the zero of these shifts is unsure by about that much, and those from the blank were mostly more negative than the measured ones.", "threshold_shift_of_all_cells_V": {"mean": -0.612, "standard_error": 0.08, "cells": 127, "mean_from_the_stack_with_no_layer": -0.344}, "r2SCAN": {"vacuum_step_hafnia_less_silica_eV": -1.607, "slab_gap_eV": 4.174, "highest_filled_state_shares": {"Si": 0.02, "O": 0.95, "Hf": 0.01, "Sm": 0.02}, "lowest_empty_state_shares": {"Si": 0.0, "O": 0.41, "Hf": 0.56, "Sm": 0.02}, "threshold_shift_V": -0.368, "largest_force_left_eV_per_angstrom": 0.384, "dopants": {"Sm": {"effective_coordination_number": 5.64, "oxygen_bond_angstrom": 2.335, "share_of_its_oxygens_on_Si": 0.41, "share_of_its_oxygens_on_Hf": 0.59}}, "Si_O_Si_bridges": 42, "oxygens_on_one_Si": 12, "O_O_bonds": 0}, "structure_from_the_learned_potentials": {"cell_angstrom": [10.5, 10.5, 30.0], "elements": "Si Si O O O Si O Si Si O O Si O O Si O O O O O O Si O O Si Si Si Si O O O Si O O O O Si O Si O O O O O Si O O O Si O O Si O Si O O Si O O O Si O Si O O O O O Si O Si O O O O Hf O Hf O Hf O O Hf O Hf Hf O O Hf O O O Hf O Hf O Hf O O O Hf O Hf O Hf Hf O Hf O O O O O O O O O O O O Hf O O O O Hf Hf O O Hf O O O Hf Hf Hf O Hf O O Hf O O O O O Sm Sm Sm O O O O Sm O Sm O Sm Sm Sm O O O O", "tags": "01101100010001111011011010111101100111011111110010010011101000001100010021211111222212222112121221111122111221211121212122121212122221222111221111111111111111111111", "positions_angstrom": [[5.265, 9.789, 6.544], [7.565, 5.796, 9.603], [3.503, 6.491, 12.188], [4.364, 3.748, 6.949], [8.818, 5.461, 10.697], [2.986, 4.967, 11.577], [2.082, 4.79, 7.6], [4.171, 7.804, 8.558], [0.012, 1.104, 7.271], [2.322, 8.85, 12.074], [4.382, 6.175, 8.277], [0.307, 8.926, 6.28], [2.952, 1.602, 7.754], [0.031, 4.048, 14.32], [9.183, 8.393, 11.753], [8.096, 3.524, 13.349], [6.489, 5.573, 12.919], [5.263, 8.869, 7.922], [10.158, 3.506, 11.721], [7.828, 0.51, 14.632], [6.665, 4.502, 9.07], [2.714, 7.656, 13.163], [1.801, 2.914, 9.503], [0.81, 10.486, 6.383], [9.184, 0.197, 13.842], [8.231, 9.89, 6.517], [5.055, 8.483, 15.146], [7.271, 6.848, 13.567], [3.099, 3.915, 12.804], [9.078, 9.898, 12.413], [0.596, 0.721, 8.769], [6.616, 3.899, 12.842], [2.189, 4.895, 17.112], [3.448, 6.298, 5.908], [4.139, 8.991, 5.618], [7.731, 7.714, 12.256], [3.34, 9.608, 11.016], [6.303, 3.354, 11.345], [2.056, 1.378, 9.087], [5.144, 7.412, 16.373], [9.261, 8.363, 10.13], [10.091, 9.841, 14.949], [6.449, 6.814, 10.147], [5.511, 3.309, 13.834], [10.338, 4.738, 10.688], [4.755, 9.845, 11.689], [1.498, 8.148, 5.489], [10.365, 4.466, 9.076], [9.698, 3.182, 13.246], [6.758, 9.815, 5.858], [2.825, 8.132, 7.699], [5.538, 3.677, 9.94], [8.307, 6.558, 8.369], [2.994, 7.885, 6.092], [3.804, 8.251, 10.061], [2.726, 0.353, 10.176], [3.937, 3.631, 14.22], [8.932, 0.849, 6.908], [10.232, 7.523, 12.543], [9.318, 9.075, 5.59], [3.603, 5.219, 7.169], [0.397, 2.699, 7.161], [4.455, 2.186, 7.556], [5.073, 0.924, 6.719], [4.122, 4.459, 10.442], [1.436, 5.234, 11.038], [5.297, 2.321, 8.955], [10.45, 8.149, 7.698], [1.056, 3.74, 8.27], [6.153, 7.95, 14.031], [9.045, 8.014, 8.528], [8.076, 9.159, 7.95], [2.073, 5.623, 24.452], [9.106, 3.818, 16.924], [9.069, 5.623, 24.448], [9.053, 8.324, 19.234], [10.474, 9.897, 18.751], [3.802, 5.971, 20.375], [2.119, 7.074, 20.61], [7.289, 0.409, 20.387], [9.062, 2.814, 24.508], [2.068, 0.372, 24.458], [0.32, 1.664, 24.086], [0.324, 0.411, 22.502], [5.538, 3.337, 18.804], [9.076, 9.502, 22.988], [9.074, 0.374, 24.459], [0.319, 3.137, 22.699], [3.821, 6.913, 24.084], [8.998, 6.984, 20.713], [5.584, 4.451, 20.818], [5.571, 8.063, 24.511], [7.342, 5.683, 20.395], [5.566, 0.372, 24.444], [0.397, 4.426, 16.237], [7.329, 0.406, 22.501], [2.072, 4.25, 22.98], [9.138, 4.464, 20.848], [3.672, 7.085, 18.489], [8.858, 1.44, 17.758], [4.055, 5.668, 16.879], [2.043, 10.024, 16.95], [9.066, 4.248, 22.982], [7.307, 5.659, 22.502], [0.364, 5.932, 20.383], [4.012, 0.543, 20.299], [7.644, 6.965, 18.489], [5.564, 4.252, 22.984], [2.073, 2.815, 24.508], [5.645, 6.939, 20.326], [2.071, 8.065, 24.51], [0.227, 7.347, 18.869], [2.07, 10.155, 20.652], [5.804, 1.719, 20.11], [7.326, 8.383, 22.699], [8.832, 1.692, 20.442], [5.566, 5.621, 24.462], [9.014, 9.647, 20.868], [3.809, 0.404, 22.496], [2.087, 4.491, 20.726], [5.572, 9.494, 22.981], [5.564, 2.813, 24.508], [10.126, 6.23, 16.387], [3.822, 8.379, 22.691], [5.64, 1.972, 17.322], [3.816, 1.663, 24.078], [2.044, 3.533, 18.753], [3.818, 3.127, 22.683], [0.676, 2.208, 19.62], [7.32, 6.912, 24.086], [0.324, 8.383, 22.689], [0.326, 5.66, 22.497], [7.314, 3.133, 22.689], [0.127, 0.538, 20.423], [0.324, 6.916, 24.08], [2.073, 9.501, 22.982], [3.825, 5.656, 22.5], [9.278, 3.117, 18.954], [3.461, 2.024, 18.954], [5.28, 9.91, 15.89], [7.317, 1.666, 24.08], [9.076, 8.063, 24.511], [3.905, 4.569, 18.834], [5.795, 4.782, 17.199], [0.228, 4.61, 18.797], [3.787, 8.427, 14.143], [0.215, 0.611, 16.783], [5.592, 8.271, 18.601], [3.68, 0.969, 16.702], [5.588, 9.754, 20.876], [4.08, 9.874, 18.728], [3.955, 5.048, 15.008], [1.187, 2.54, 17.07], [2.052, 8.668, 18.778], [1.748, 6.954, 14.18], [7.155, 0.664, 16.626], [8.235, 6.543, 14.763], [10.33, 7.588, 14.698], [5.476, 7.815, 11.657], [7.881, 5.546, 16.789], [3.411, 2.394, 15.093], [7.386, 9.718, 18.659], [7.451, 4.115, 18.993], [9.958, 1.61, 13.562]]}, "structure_after_r2SCAN": {"cell_angstrom": [10.5, 10.5, 30.0], "elements": "Si Si O O O Si O Si Si O O Si O O Si O O O O O O Si O O Si Si Si Si O O O Si O O O O Si O Si O O O O O Si O O O Si O O Si O Si O O Si O O O Si O Si O O O O O Si O Si O O O O Hf O Hf O Hf O O Hf O Hf Hf O O Hf O O O Hf O Hf O Hf O O O Hf O Hf O Hf Hf O Hf O O O O O O O O O O O O Hf O O O O Hf Hf O O Hf O O O Hf Hf Hf O Hf O O Hf O O O O O Sm Sm Sm O O O O Sm O Sm O Sm Sm Sm O O O O", "tags": "01101100010001111011011010111101100111011111110010010011101000001100010021211111222212222112121221111122111221211121212122121212122221222111221111111111111111111111", "positions_angstrom": [[5.265, 9.789, 6.544], [7.548, 5.798, 9.591], [3.382, 6.302, 12.051], [4.364, 3.748, 6.949], [8.784, 5.42, 10.7], [2.917, 4.81, 11.436], [2.082, 4.79, 7.6], [4.171, 7.804, 8.558], [0.012, 1.104, 7.271], [2.373, 8.796, 12.058], [4.382, 6.175, 8.277], [0.307, 8.926, 6.28], [2.952, 1.602, 7.754], [0.149, 3.877, 14.044], [9.293, 8.332, 11.73], [8.059, 3.486, 13.394], [6.468, 5.488, 12.914], [5.263, 8.869, 7.922], [9.971, 3.297, 11.561], [7.407, 0.563, 14.16], [6.665, 4.502, 9.07], [2.725, 7.491, 13.014], [1.796, 2.914, 9.502], [0.81, 10.486, 6.383], [8.857, 0.15, 13.684], [8.231, 9.89, 6.517], [5.145, 8.06, 14.959], [7.432, 6.666, 13.482], [3.06, 3.607, 12.501], [8.977, 9.842, 12.281], [0.596, 0.721, 8.769], [6.577, 3.818, 12.807], [2.114, 4.681, 17.176], [3.448, 6.298, 5.908], [4.139, 8.991, 5.618], [7.914, 7.509, 12.184], [3.335, 9.632, 11.0], [6.297, 3.32, 11.302], [2.056, 1.378, 9.087], [5.076, 6.842, 15.998], [9.36, 8.307, 10.116], [9.452, 9.794, 15.003], [6.442, 6.835, 10.105], [5.434, 3.231, 13.748], [10.253, 4.628, 10.672], [4.746, 9.991, 11.621], [1.498, 8.148, 5.489], [10.365, 4.466, 9.076], [9.633, 3.039, 13.126], [6.758, 9.815, 5.858], [2.825, 8.132, 7.699], [5.53, 3.668, 9.903], [8.307, 6.558, 8.369], [2.994, 7.885, 6.092], [3.818, 8.285, 10.054], [2.678, 0.358, 10.186], [3.794, 3.142, 13.901], [8.932, 0.849, 6.908], [10.408, 7.636, 12.608], [9.318, 9.075, 5.59], [3.603, 5.219, 7.169], [0.397, 2.699, 7.161], [4.455, 2.186, 7.556], [5.073, 0.924, 6.719], [4.091, 4.414, 10.307], [1.318, 5.099, 11.079], [5.297, 2.321, 8.955], [10.45, 8.149, 7.698], [1.056, 3.74, 8.27], [6.486, 7.89, 14.053], [9.045, 8.014, 8.528], [8.076, 9.159, 7.95], [2.126, 5.128, 24.134], [9.444, 3.004, 16.647], [9.122, 5.128, 24.131], [9.043, 7.815, 18.939], [10.402, 9.433, 18.434], [3.844, 5.488, 20.083], [2.138, 6.574, 20.32], [7.462, 0.037, 19.912], [9.115, 2.319, 24.19], [2.12, -0.122, 24.14], [0.373, 1.17, 23.768], [0.377, -0.084, 22.185], [5.573, 2.844, 18.496], [9.128, 9.007, 22.671], [9.126, -0.121, 24.142], [0.372, 2.642, 22.382], [3.874, 6.418, 23.767], [9.019, 6.512, 20.449], [5.639, 3.971, 20.502], [5.623, 7.568, 24.194], [7.332, 5.251, 20.083], [5.619, -0.123, 24.127], [0.608, 4.015, 15.971], [7.381, -0.089, 22.184], [2.124, 3.755, 22.663], [9.097, 3.996, 20.579], [3.716, 6.598, 18.226], [8.338, 1.027, 18.073], [4.038, 5.169, 16.642], [1.746, 9.597, 16.516], [9.119, 3.753, 22.665], [7.36, 5.164, 22.184], [0.397, 5.499, 20.1], [4.108, 0.07, 20.008], [7.672, 6.405, 18.21], [5.617, 3.758, 22.667], [2.126, 2.32, 24.191], [5.654, 6.472, 20.086], [2.124, 7.57, 24.192], [0.216, 6.852, 18.559], [2.107, 9.678, 20.351], [5.884, 1.262, 19.805], [7.378, 7.888, 22.382], [9.04, 1.262, 20.46], [5.619, 5.126, 24.145], [9.071, 9.178, 20.543], [3.862, -0.091, 22.179], [2.127, 3.986, 20.461], [5.624, 8.999, 22.663], [5.616, 2.318, 24.191], [10.181, 5.702, 16.218], [3.875, 7.884, 22.374], [5.517, 1.536, 16.99], [3.869, 1.168, 23.76], [2.084, 3.086, 18.542], [3.871, 2.632, 22.366], [0.619, 1.562, 18.961], [7.373, 6.417, 23.768], [0.377, 7.888, 22.372], [0.378, 5.165, 22.18], [7.366, 2.638, 22.372], [0.193, 0.024, 20.139], [0.376, 6.422, 23.762], [2.125, 9.006, 22.665], [3.878, 5.161, 22.183], [9.242, 2.677, 18.955], [3.483, 1.611, 18.842], [5.228, 9.398, 15.84], [7.369, 1.172, 23.763], [9.129, 7.568, 24.194], [3.97, 4.081, 18.547], [5.779, 4.257, 16.827], [0.214, 4.08, 18.643], [4.095, 8.073, 13.75], [0.061, 0.533, 16.717], [5.615, 7.859, 18.316], [3.504, 0.586, 16.303], [5.71, 9.302, 20.472], [4.018, 9.478, 18.382], [3.404, 4.325, 14.951], [1.634, 2.169, 16.659], [2.04, 8.214, 18.401], [1.915, 6.947, 14.253], [7.077, 0.194, 16.286], [8.418, 6.286, 14.627], [10.433, 7.531, 14.837], [5.608, 7.988, 11.692], [7.998, 4.86, 16.479], [3.405, 1.686, 14.409], [7.505, 9.145, 18.297], [7.488, 3.714, 18.629], [9.809, 1.476, 13.542]]}, "notes_on_the_results": {"known_limit": "Where our DFT code holds a lanthanide's 4f shell in the core, it uses pslibrary's PAW files with an added f projector. That projector was set by agreement with VASP, so a repeat in VASP isn't wholly independent. "}, "run_times": ["melt and quench of 2 cells with the learned potential PET-MAD, 64 runs (164 atoms): 2,172 to 5,386 s each on 4 vCPUs (AMD EPYC, Intel Xeon).", "r²SCAN relaxation in our DFT code, 128 runs (164 atoms): 154 to 1,190 s each on 16 vCPUs (AMD EPYC, Intel Xeon).", "HSE06 single point in our DFT code, 4 runs (164 atoms): 457 to 624 s each on 16 vCPUs (AMD EPYC)."]}